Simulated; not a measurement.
{"formula": "Ca2YAgSe4", "space_group": "P2/m", "property": "lattice thermal conductivity", "of": {"temperature_K": 600}, "method": {"name": "the phonons' Boltzmann equation with three-phonon, four-phonon and isotope scattering, and wave-like tunnelling between branches, on forces from r²SCAN+rVV10", "program": "The DFT code, phono3py 4.13 and FourPhonon 1.3, with our own scripts for the force constants", "known_error": "In our tests near 300 K, some in PBEsol, crystals that were too anharmonic for this method or had imaginary modes came out at 0.3 to 4 times the measured value."}, "notes": ["The crystal is taken as perfectly ordered, and any mixing of its elements on one kind of site, as in a solid solution, would usually lower the conductivity, and greatly if their masses differ widely.", "An element's sites are numbered in the order in which the structure lists them.", "Wavevectors q are in the reciprocal axes of the conventional cell.", "The remaining notes are on the crystal's structure and ground state.", "r²SCAN+rVV10 puts Cu's and Ag's filled d levels too high, so such a compound's gap is typically 0.6 to 1.1 eV too narrow, and can close."], "caution": "Some of these results are doubtful; see the notes after them.", "values": {"conductivity_W_per_m_K": null}, "structure": {"cell": {"a": 7.12, "b": 4.143, "c": 7.123, "beta": 109.55}, "sites": [["Ag", "1a", 0, 0, 0], ["Ca", "1e", 0.5, 0.5, 0], ["Ca", "1g", 0.5, 0, 0.5], ["Y", "1f", 0, 0.5, 0.5], ["Se", "2m", 0.2449, 0, 0.7426], ["Se", "2n", 0.243, 0.5, 0.2522]], "relaxed_in": "r²SCAN+rVV10", "starting_structure": "a calculated one from the Alexandria database"}, "ground_state": {"method": "r²SCAN+rVV10", "program": "dft", "energy_above_hull_meV_per_atom": 49, "magnetic_order": "none"}, "notes_on_the_results": {"notes": ["The conductivity isn't settled, since at 600 K the calculated widths of its phonons are on average 31.1% of their frequencies, counting none as over 100%, and we trust this perturbation theory only up to 8%. Without four-phonon scattering, whose calculated rates are unsure once they are so high, the mean width would be 15.4%. The fitted force constants give no imaginary phonon.", "The solution itself came to 0.47 W/(m K), as a mean over directions. That and the figures below may be far off, and count as no values. In our tests, crystals that were too anharmonic mostly came out at 0.4 to 0.9 times their measured conductivities, but CuI at 4 times. The force constants were fitted to the forces in 178 randomly displaced supercells, with Born charges found by perturbation theory with r²SCAN.", "By direction, the solution came to 0.48 W/(m K) along a, 0.50 along b and 0.44 along c, and its principal values are 0.42, 0.49 and 0.50. The lowest lies 12° from the normal to a and b.", "The heat capacity is 1.66 MJ/(m³ K). In displacements as large as classical thermal motion's, the cubic forces are 29% of the harmonic ones. The strongest bonds set that figure, which says little of a loosely held atom. Over all the modes, most of which carry little heat, the phonons' widths are on average 31.1% of their frequencies, and would be 15.4% without four-phonon scattering. Four-phonon collisions make 39% of the scattering of those that carry the heat.", "Half of the heat is carried by phonons below 131 cm⁻¹, and nine tenths below 226, in a spectrum that reaches 270. Half is carried by free paths of over 0.59 nm, in modes that hold 10.0% of the heat capacity. Half is carried by phonons that are faster than 1.4 km/s, and half by those that live longer than 0.45 ps. These medians follow whichever modes still carry the heat, so more scattering can raise them.", "By frequency, in steps of 25 cm⁻¹ from zero, the shares of the heat are 11, 3, 14, 11, 8, 15, 13, 7, 7 and 8%, with 2% above 250. By branch, counted from the lowest at each wavevector, the first 6 carry 7, 5, 1, 11, 4 and 5%, and the other 18 together 68%.", "These are the 8 modes with the largest shares of the heat on this mesh of 1,377 wavevectors, each with its number of equivalent wavevectors, its frequency, speed and lifetime, and their joint share: branch 1 at q = (1/9, 0, −1/9), ×2, 13 cm⁻¹, 1.9 km/s, 15 ps, 1.7%; branch 2 at q = (0, 0, 1/9), ×2, 14 cm⁻¹, 2.5 km/s, 5.6 ps, 1.1%; branch 2 at q = (1/9, 0, −1/9), ×2, 14 cm⁻¹, 2.0 km/s, 6.7 ps, 0.9%; branch 1 at q = (1/9, 0, 0), ×2, 14 cm⁻¹, 2.5 km/s, 4.4 ps, 0.8%; branch 1 at q = (1/9, 0, 1/9), ×2, 19 cm⁻¹, 2.0 km/s, 8.6 ps, 0.8%; branch 2 at q = (0, 1/17, 1/9), ×4, 18 cm⁻¹, 2.6 km/s, 2.0 ps, 0.7%; branch 1 at q = (1/9, 1/17, 0), ×4, 16 cm⁻¹, 2.0 km/s, 3.3 ps, 0.7%; branch 1 at q = (0, 1/17, 0), ×2, 10 cm⁻¹, 2.1 km/s, 5.2 ps, 0.6%. The modes nearest Γ also stand for the longer waves that the mesh misses, so their shares, and those of the lowest frequencies, depend on the mesh. The four-phonon rates are sampled at random, so the lifetime and share of a mode that is scattered mostly that way can be far off.", "It would be 41% higher without four-phonon scattering, the same with one isotope of each element, and the same by relaxation times, which treat every collision as resisting the flow. Tunnelling between modes gives 60% of it, or 0.28 W/(m K), which is left out of the shares of the heat above. In grains of 100 nm, whose walls scatter every phonon, it is 0.47 W/(m K), or 100% as much. That includes 0.28 W/(m K) of tunnelling, which was calculated again with the walls' scattering added to the modes' widths. Of the heat in those grains, tunnelling aside, half is carried below 132 cm⁻¹ and nine tenths below 227, and the lowest three branches carry 12%. With tunnelling, the conductivity within such a grain is 0.48 W/(m K) along a, 0.50 along b and 0.43 along c. Tunnelling isn't calculated again for the mean values without four-phonon scattering and with one isotope of each element, but is held at 0.28 W/(m K).", "By the fitted force constants, the lowest optical mode at Γ is 31 cm⁻¹, moving the atoms mostly along b, with 72% of its kinetic energy on Ag and 15% on Se (15% on Se1); and the lowest mode of the waves that double the cell, at q = (1/2, 1/2, 1/2), is 22 cm⁻¹, with 89% of its kinetic energy on Ag. Under 40 cm⁻¹ the fit can be off by tens of cm⁻¹, and can hide a weak instability. A mode can be low because its atoms are heavy, so these shares needn't show which atom is held most loosely.", "At 600 K its phonons are strongly damped. Heat then also shifts their frequencies, which is left out, and can change the value by a third or more.", "A separate calculation of its harmonic spectrum, by frozen waves, found no imaginary mode at its own wavevectors."]}, "run_times": {"this_property": ["Drawing of randomly displaced supercells: 1 s on 4 vCPUs (AMD EPYC).", "r²SCAN+rVV10 single point, 132 runs: from 8 s (32 atoms, 2×2×2 k-mesh) to 42 s (40 atoms, 32 k-points) on 16 vCPUs (AMD EPYC), summing to 29 min.", "r²SCAN+rVV10 single point, 50 runs: from 15 s (24 atoms, 2×2×2 k-mesh) to 31 s (24 atoms, 12 k-points) on 4 vCPUs (AMD EPYC), summing to 18 min.", "r²SCAN DFPT permittivity and Born charges with their ground state (8 atoms, 80 k-points, further k-points of its own for the field's response): 36 s on 16 vCPUs (AMD EPYC).", "phono3py and FourPhonon, phonon Boltzmann transport with three-phonon scattering and randomly sampled four-phonon processes, after a fit of force constants to given forces (8 atoms, 1,377 three-phonon q-points): 6.2 min on 16 vCPUs (AMD EPYC).", "Together these used 11 vCPU-hours."]}}